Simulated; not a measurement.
{"formula": "Nb2PdPt9", "space_group": "P4/mmm", "property": "plasma frequency and Fermi velocity", "method": {"name": "r²SCAN", "program": "The DFT code and BoltzTraP2 26.3.1", "known_error": "In our tests on 28 metals, its plasma frequencies missed the measured ones by 13% in the median and were mostly too high, most of all in the magnets Fe and FeSn, at 1.7 and 2.6 times the measured."}, "notes": ["BoltzTraP2 interpolated the bands from 702 irreducible k-points. The sums over the Fermi surface are at 300 K, without spin–orbit coupling. The plasma frequency is Drude's, unscreened. All electrons are taken to have one mean free path λ, which isn't calculated. Correlations that make electrons heavier are left out."], "values": {"plasma_frequency_eV": 3.49, "rms_fermi_velocity_1e5_m_per_s": 3.6, "resistivity_times_mean_free_path_1e-16_ohm_m2": 17.0, "lowest_plasma_frequency_eV": 2.32, "highest_plasma_frequency_eV": 3.95, "resistivity_times_mean_free_path_along_best_axis_1e-16_ohm_m2": 13.9, "resistivity_times_mean_free_path_along_worst_axis_1e-16_ohm_m2": 30.4}, "structure": {"cell": {"a": 3.964, "c": 11.848}, "sites": [["Nb", "2g", 0, 0, 0.3244], ["Pd", "1a", 0, 0, 0], ["Pt", "1c", 0.5, 0.5, 0], ["Pt", "2e", 0, 0.5, 0.5], ["Pt", "2h", 0.5, 0.5, 0.3366], ["Pt", "4i", 0, 0.5, 0.1717]], "relaxed_in": "r²SCAN", "starting_structure": "a calculated one from the Alexandria database"}, "ground_state": {"method": "r²SCAN", "program": "dft", "energy_above_hull_meV_per_atom": 6, "magnetic_order": "none"}, "notes_on_the_results": {"notes": ["The plasma frequency is 3.95 eV in the ab plane and 2.32 along c, with a root mean square of 3.49. On their own k-mesh, these sums have 0.56 states per eV and atom at the Fermi level.", "The resistivity times λ is 13.9 × 10⁻¹⁶ Ω m² in the ab plane and 30.4 along c, with a harmonic mean of 17.0."]}, "run_times": {"this_property": ["r²SCAN single point with band energies (12 atoms, 256 k-points, bands at 56 k-points): 21 s on 4 vCPUs (AMD EPYC).", "r²SCAN single point with band energies, 6 runs (12 atoms, 256 k-points): from 15 s (bands at 126 k-points) to 23 s (bands at 320 k-points) on 16 vCPUs (AMD EPYC), summing to 2.0 min.", "BoltzTraP2, band interpolation and Boltzmann transport, 4 runs (12 atoms): from 5 s (10 bands, 56 irreducible k-points) to 7 s (10 bands, 702 irreducible k-points) on 4 vCPUs (AMD EPYC), summing to 23 s.", "Together these used 35 vCPU-minutes."]}}